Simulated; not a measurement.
{"formula": "LaBi5O9", "space_group": "Cm", "property": "Seebeck coefficient against doping and temperature", "of": {"carriers": "holes"}, "method": {"name": "Boltzmann equation at a constant relaxation time, on r²SCAN's bands with spin–orbit coupling and without rVV10", "program": "The DFT code and BoltzTraP2 26.3.1", "known_error": "In our only tests with gaps over 1 eV in r²SCAN, on three oxides and TiCoSb, whose gaps reach 2.2 eV, it fell short of all 14 measured coefficients, typically by a third. Our checks add no k-points between the lines that a note describes, so a value can occasionally be off by several times what they show, above all where many bands cross near an edge, as in a supercell."}, "notes": ["Each mass is that of one parabolic band with as many holes and the same conductivity or Seebeck coefficient.", "While one sign of carrier conducts, the coefficient depends on how the relaxation time changes with energy, and not on its length. The second set of values has scattering in proportion to the density of states, which in doped crystals missed measurements by more, nearly always falling short, and sometimes had the wrong sign.", "The highest power factor is sought among the dopings of 10¹⁷ to 10²¹ per cm³ that give the coefficient the carriers' own sign, and leave the Fermi level within 0.5 eV of the gap.", "Doping only moves the Fermi level in the static crystal's bands, which is crude at 10²¹ per cm³. Phonon drag and polarons are left out, and whether the crystal can be so doped or so heated isn't calculated.", "The remaining notes are on the crystal's structure and ground state.", "The gap in r²SCAN+rVV10 is typically 20 to 30% too narrow, by our tests."], "caution": "Some of these results are doubtful; see the notes after them.", "structure": {"cell": {"a": 18.381, "b": 3.945, "c": 6.868, "beta": 98.83}, "sites": [["La", "2a", 0, 0, 0], ["Bi", "2a", 0.1603, 0, 0.4191], ["Bi", "2a", 0.3268, 0, 0.0875], ["Bi", "2a", 0.494, 0, 0.5027], ["Bi", "2a", 0.6639, 0, 0.8799], ["Bi", "2a", 0.8231, 0, 0.6035], ["O", "2a", 0.0418, 0, 0.3732], ["O", "2a", 0.133, 0, 0.0575], ["O", "2a", 0.2248, 0, 0.7384], ["O", "2a", 0.3374, 0, 0.4284], ["O", "2a", 0.4417, 0, 0.1295], ["O", "2a", 0.5451, 0, 0.8274], ["O", "2a", 0.6304, 0, 0.541], ["O", "2a", 0.8439, 0, 0.9406], ["O", "2a", 0.9374, 0, 0.6509]], "relaxed_in": "r²SCAN+rVV10", "starting_structure": "a calculated one from the Alexandria database"}, "values": {"net_doping_per_cm3": [1e+18, 1e+19, 1e+20, 1e+21], "seebeck_coefficient_microvolt_per_K": {"300 K": [704, 505, 305, 91], "600 K": [731, 532, 333, 124], "900 K": [740, 554, 355, 152]}, "seebeck_coefficient_with_scattering_by_density_of_states_microvolt_per_K": {"300 K": [738, 539, 339, 116], "600 K": [746, 547, 347, 128], "900 K": [718, 553, 354, 142]}, "seebeck_coefficient_by_axis_microvolt_per_K": {"best conducting": {"300 K": [703, 505, 304, 89], "600 K": [725, 526, 326, 113], "900 K": [731, 540, 340, 131]}, "second": {"300 K": [738, 540, 346, 174], "600 K": [897, 698, 500, 300], "900 K": [844, 718, 520, 308]}, "third": {"300 K": [702, 504, 302, 84], "600 K": [752, 554, 356, 175], "900 K": [794, 623, 426, 243]}}, "conductivity_over_relaxation_time_1e18_per_ohm_m_s": {"300 K": [0.0074, 0.074, 0.74, 7.1], "600 K": [0.0067, 0.067, 0.67, 6.1], "900 K": [0.0058, 0.058, 0.57, 5.2]}, "conductivity_over_relaxation_time_by_axis_1e18_per_ohm_m_s": {"best conducting": {"300 K": [0.022, 0.22, 2.2, 21], "600 K": [0.019, 0.19, 1.9, 17], "900 K": [0.016, 0.16, 1.6, 14]}, "second": {"300 K": [0.00033, 0.0033, 0.034, 0.42], "600 K": [0.00069, 0.0069, 0.071, 1.0], "900 K": [0.0014, 0.013, 0.14, 1.8]}, "third": {"300 K": [0.00019, 0.0019, 0.019, 0.15], "600 K": [0.00018, 0.0018, 0.017, 0.16], "900 K": [0.00019, 0.0019, 0.019, 0.19]}}, "undoped_seebeck_coefficient_microvolt_per_K": {"900 K": -503}, "undoped_seebeck_coefficient_with_scattering_by_density_of_states_microvolt_per_K": {"900 K": -750}, "undoped_seebeck_coefficient_by_axis_microvolt_per_K": {"best conducting": {"900 K": -293}, "second": {"900 K": -845}, "third": {"900 K": -774}}, "undoped_conductivity_over_relaxation_time_1e18_per_ohm_m_s": {"900 K": 0.0011}, "undoped_conductivity_over_relaxation_time_by_axis_1e18_per_ohm_m_s": {"best conducting": {"900 K": 0.002}, "second": {"900 K": 0.0012}, "third": {"900 K": 6.5e-05}}, "undoped_carriers_of_each_sign_per_cm3": {"900 K": 4.3e+16}, "fermi_level_below_the_valence_band_top_eV": {"300 K": [-0.17, -0.11, -0.05, 0.04], "600 K": [-0.36, -0.24, -0.12, 0.03], "900 K": [-0.57, -0.39, -0.21, 0.0]}, "conductivity_mass_in_electron_masses": {"300 K": [3.8, 3.8, 3.8, 4.0], "600 K": [4.2, 4.2, 4.2, 4.6], "900 K": [4.9, 4.9, 4.9, 5.4]}, "seebeck_mass_in_electron_masses": {"300 K": [5.1, 5.1, 4.9, 3.2], "600 K": [3.1, 3.1, 3.1, 2.3], "900 K": [2.5, 2.5, 2.4, 2.1]}, "highest_power_factor_over_relaxation_time_1e10_W_per_m_K2_s": {"300 K": 9.5, "600 K": 12, "900 K": 13}, "doping_at_that_power_factor_per_cm3": {"300 K": 4e+20, "600 K": 5e+20, "900 K": 6e+20}, "seebeck_coefficient_at_that_power_factor_microvolt_per_K": {"300 K": 191, "600 K": 192, "900 K": 193}, "gap_of_these_bands_eV": 1.5}, "ground_state": {"method": "r²SCAN+rVV10", "program": "dft", "energy_above_hull_meV_per_atom": 76, "magnetic_order": "none"}, "notes_on_the_results": {"notes": ["The undoped crystal's own electrons and holes change the coefficient by 10 μV/K or more up to 10¹⁸ per cm³ at 900 K, and the second set's often at heavier doping and lower temperature too. Those values hang on the gap, and on giving electrons and holes the same relaxation time. r²SCAN usually makes a gap too narrow. HSE06 gives these bands a gap of 2.06 eV.", "The bands have a gap of 1.50 eV, against a gap of 1.58 eV without spin–orbit coupling. r²SCAN puts empty f bands too low and filled ones too high, so these results would be unreliable if the narrow f bands of La lay near a band edge, which this calculation doesn't tell.", "Within 0.3 eV of their top, the valence bands have maxima at the zone-boundary point k = (0.5, 0.5, −0.5) (one valley), at Γ (one valley, 0.21 eV lower) and at the zone-boundary point k = (0.5, 0.5, −0.5) (one valley, 0.26 eV lower). Here k is in the reciprocal axes of the conventional cell. Valleys with a barrier of under 15 meV between them count as one. Where two bands cross, the interpolation can make the crossing look like a valley.", "The sums count the calculated bands' states within 1.2 eV of the band edges, with BoltzTraP2's limit on the Fermi function's argument (fd._FD_XMAX) set to 60. For the second set, our script finds the mean squared velocity at each energy in bins of 0.005 meV, on up to eight randomly shifted k-meshes.", "BoltzTraP2 interpolated the bands from 841 k-points that symmetry leaves distinct, and misses further points near the edges by about 1 meV. The crystal's lattice planes lie up to 9.1 Å apart, so each k-point near a band edge was put on a line of 16 across the zone, at right angles to those planes. As a check, the sums were repeated with lines of half as many, and with a Fourier series that is smoother from one line to the next, each time with other random shifts. That changes the given tables of Seebeck coefficients and conductivities by 1% or less, with a coefficient's size taken as at least 86 μV/K and at most 500.", "The undoped values hang on the gap, and the coefficient above all on the assumption that electrons and holes have the same relaxation time. At 900 K they hold only for a perfect crystal, since a real one's defects can outnumber so few carriers. At 300 and 600 K so few carriers cross the gap that they aren't given.", "The values without an axis are for grains of all orientations side by side. In so low a symmetry the axes are the conductivity's principal ones, which are found anew at each doping and temperature. It can conduct under 5% as well along the second and along the third as it does at best, so the coefficient there is of little use."]}, "run_times": {"this_property": ["r²SCAN single point (15 atoms, 36 k-points): 14 s on 4 vCPUs (AMD EPYC).", "r²SCAN single point (15 atoms, 160 k-points): 12 s on 16 vCPUs (AMD EPYC).", "r²SCAN single point with band energies (15 atoms, 36 k-points, bands at 98 k-points): 14 s on 16 vCPUs (AMD EPYC).", "r²SCAN single point with band energies (15 atoms, 36 k-points, bands at 25 k-points): 20 s on 4 vCPUs (AMD EPYC).", "r²SCAN+SOC single point with band energies, 2 runs (15 atoms, 36 k-points): 35 s (bands at 51 k-points) and 72 s (bands at 135 k-points) on 16 vCPUs (AMD EPYC).", "r²SCAN+SOC single point with band energies, 3 runs (15 atoms, 36 k-points, bands at 231 k-points): 3.1 to 4.5 min each on 16 vCPUs (Intel Xeon), summing to 11 min.", "BoltzTraP2, band interpolation and Boltzmann transport, 3 runs (15 atoms, 14 bands): from 18 s (429 irreducible k-points) to 26 s (841 irreducible k-points) on 4 vCPUs (AMD EPYC), summing to 67 s.", "BoltzTraP2, band interpolation and search for valleys (15 atoms, 14 bands, 154 irreducible k-points): 3 s on 4 vCPUs (AMD EPYC).", "Together these used 3.8 vCPU-hours."]}}